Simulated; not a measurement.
{"formula": "CaLa2Zn2", "space_group": "P4/mbm", "property": "orbital make-up of the electronic states", "method": {"name": "r²SCAN, with Löwdin's projections of the states", "program": "our DFT code", "known_error": "In our tests on 61 crystals, our DFT code and VASP agreed within 0.05 eV on a centre and 1 point on a share nine times in ten, but another choice of orbitals often changes a share by 10 to 60% of itself, and typically moves a centre by 0.1 eV, or by 0.3 for an early metal's d and 0.7 for a metal's p."}, "notes": ["Our DFT code projects the states on free atoms' orbitals, made orthogonal by Löwdin's method, and our own script averages over energy, so counts and shares are approximate.", "A shell's centre is the mean energy of the middle 80% of its filled states, over all its element's atoms, and its marks are the means around their 10% and 90% points. Its count includes its share of the bonds, so a formally empty shell has one too.", "In our tests against measurement (in arXiv:1505.05245 and arXiv:2007.11150), r²SCAN put the d states of Zn and Cd 1.6 to 3.2 eV too high.", "Energies are from the Fermi level, and states are counted down to −12 eV, or −17 for La 5d and Zn 3d. A shell may have gaps between its marks, so its centre is a mean and needn't be a level. Weight in a distant band can pull a mark far out, and the centre too.", "Densities of states are of both spins, and are converged to about 5%, except beside narrow peaks and in dips. Those at the Fermi level are averaged over about 0.1 eV, so beside a steep edge they take in its tail.", "The rest of the states lies in shells that aren't named, such as most elements' outer s, or in no orbital, as between the atoms. Most metals' empty p shells aren't projected on, so their neighbours' counts and shares take in part of that weight.", "The empty d shell of Ca is projected on for the shares, and not for the counts.", "The d shells of Ca and La are wide enough to take in part of the neighbours' states, so their weight in the filled states and at the Fermi level can be too high.", "The f shell of La is empty in the free atom, so its count is mixed in from other states, and its weight in the filled states and at the Fermi level depends much on the projection."], "caution": "The crystal's structure or ground state is in some doubt; see the notes after the results.", "structure": {"cell": {"a": 8.729, "c": 3.855}, "sites": [["Ca", "2a", 0, 0, 0], ["La", "4h", 0.1629, 0.6629, 0.5], ["Zn", "4g", 0.3707, 0.8707, 0]], "relaxed_in": "r²SCAN", "starting_structure": "a calculated one from the Alexandria database"}, "values": {"filled_shells": {"La 5d": {"electrons_per_atom": 2.8, "centre_eV": -1.21, "lower_mark_eV": -4.0, "upper_mark_eV": -0.2}, "La 4f": {"electrons_per_atom": 0.1, "centre_eV": -0.78, "lower_mark_eV": -3.7, "upper_mark_eV": -0.1}, "Zn 3d": {"electrons_per_atom": 9.9, "centre_eV": -7.13, "lower_mark_eV": -7.2, "upper_mark_eV": -7.0}}, "states_at_the_fermi_level_per_eV_per_atom": 0.87, "mean_states_per_eV_per_atom_in_ranges_from_the_fermi_level": {"−1.5 to 0 eV": 0.83, "−0.3 to 0 eV": 1.01, "0 to 0.3 eV": 0.88, "0 to 1.5 eV": 1.15}, "shares_at_the_fermi_level_percent": {"La 5d": 60, "Ca 3d": 9, "La 4f": 5, "Zn 3d": 1, "the rest": 26}, "states_at_the_fermi_level_per_eV_per_atom_of_its_element": {"Ca 3d": 0.39, "La 5d": 1.29, "La 4f": 0.11, "Zn 3d": 0.012}}, "ground_state": {"method": "r²SCAN", "program": "our DFT code", "energy_above_hull_meV_per_atom": 46, "magnetic_order": "ferromagnetic", "kind_of_order_is_decided_in_this_method": false}, "notes_on_the_results": {"notes": ["Within 1.5 eV of the Fermi level the density of states, per eV and atom and averaged over about 0.1 eV, is highest (1.51) at +1.30 eV. Within 1.5 eV of the Fermi level it is lowest (0.47) at the lower end of that range.", "The remaining notes are on the crystal's structure and ground state.", "The magnetic order is undecided, since the lowest states are too close to rank with confidence. DFT often gives a metal weak moments that the real one lacks, so this one's may not be real."]}, "run_times": {"this_property": ["Our DFT code, r²SCAN single point with density of states, 2 runs (10 atoms, 144 k-points, 1,088-point k-mesh for the density of states, spin-polarised): 63 to 89 s each on 16 vCPUs (AMD EPYC).", "Of these, the runs added for the analysis of the shells (methods run: r²SCAN) used 24 vCPU-minutes.", "Of these, the runs added for the analysis of the Fermi level (methods run: r²SCAN) used 17 vCPU-minutes.", "A calculation may also rest on runs that weren't added for it."]}}